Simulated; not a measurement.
{"formula": "Ba2AcSbO6", "space_group": "R-3", "property": "Mössbauer parameters", "of": {"nucleus": "121Sb"}, "method": {"name": "r²SCAN", "program": "dft", "known_error": "In our tests its isomer shifts missed 16 measured ones by 0.5 mm/s on average, and its quadrupole couplings missed 83 measured ones of various elements, three of them Sb's, by 10% in the median."}, "notes": ["The parameters are for atoms at rest. Velocities are for the γ ray of 37.13 keV. The coupling is eQVzz, for the ground level's tabulated quadrupole moment Q of −543 mb (Stone, IAEA, INDC(NDS)-0833, 2021).", "The isomer shift is against InSb, from the density at the nucleus by a straight line that is fitted to the measured shifts of 16 sites. In our tests that line put InSb itself at +0.47 mm/s, and not at zero. How well it ranks similar crystals hasn't been tested.", "Spin–orbit coupling is left out, which can move the gradients at and beside Sb. In our tests it moved some heavy elements' by next to nothing, and Bi's in Bi₂Se₃ by over half.", "The remaining notes are on the crystal's structure and ground state.", "The gap in r²SCAN is typically 20 to 30% too narrow, by our tests.", "With spin–orbit coupling a gap in r²SCAN is usually too narrow, so it needn't be nearer the real one than the gap without."], "caution": "The crystal's structure or ground state is in some doubt; see the notes after the results.", "values": {"sites": {"Sb": {"isomer_shift_mm_per_s": 7.96, "quadrupole_coupling_mm_per_s": -0.04, "Vzz_1e21_V_per_m2": 0.087, "asymmetry": 0, "Vzz_axis": "along c"}}}, "structure": {"cell": {"a": 6.241, "c": 14.925}, "sites": [["Ba", "6c", 0, 0, 0.2542], ["Ac", "3a", 0, 0, 0], ["Sb", "3b", 0, 0, 0.5], ["O", "18f", 0.0391, 0.4569, 0.244]], "relaxed_in": "r²SCAN", "starting_structure": "a guess, made by putting other elements into another crystal's structure, and relaxing or resizing it with learned potentials"}, "ground_state": {"method": "r²SCAN", "program": "dft", "energy_above_hull_meV_per_atom": 0, "magnetic_order": "none"}, "notes_on_the_results": {"notes": ["By Löwdin's projections, Sb's valence shell holds 0.98 s and 1.80 p electrons, of which the p orbital along the axis of Vzz holds 0.60 electrons, and the two across it 0.60 each on average. These counts move charge from anions to cations, so they compare only between sites with like neighbours, and to about 0.03 electron. In our tests an imbalance of under 0.2 electron followed the gradient poorly. In a few test crystals an s electron was worth about −19 mm/s of shift, and a p electron +1.", "The remaining notes are on the crystal's structure and ground state.", "Learned potentials relaxed some other structures of this formula and put them higher, and DFT didn't calculate them, so one may still be lower."]}, "run_times": {"this_property": ["r²SCAN single point with electric field gradients (10 atoms, 6×6×6 k-mesh): 21 s on 4 vCPUs (Intel Xeon).", "r²SCAN single point (10 atoms, 6×6×6 k-mesh): 22 s on 4 vCPUs (Intel Xeon).", "Together these used 2.9 vCPU-minutes."]}}